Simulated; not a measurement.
{"formula": "C14H18N12NiO8", "space_group": "P-1", "property": "relaxed structure and formation energy", "method": {"name": "r²SCAN+rVV10", "program": "dft", "known_error": "On molecular and organic crystals with hydrogen in our tests, none with a Hubbard U, it put 14 formation energies 0.1 eV per atom below their measured enthalpies, and made volumes 5% too small, on average. Its competing phases and elements may have used one too. Put on one zero, their energies agreed within 0.13 meV per atom in nine of ten, but about one magnetic run in fifty ended in another state."}, "notes": ["The hull is built from a list of measured and predicted phases of these elements, in the same method. Most of those were relaxed by a learned potential and then loosely by DFT, which in a few left the potential's cell as it was.", "In our tests the cohesive energies of 22 transition metals missed by 0.4 eV per atom on average, and a compound carries its elements' errors in proportion.", "The formation energy leaves out zero-point energy, which matters with so much hydrogen.", "An organic compound can lie far above the hull and still keep, since its bonds change only over high barriers.", "The groups are judged by their atoms' distances, and leave out bonds to metals.", "A label such as C1 counts that element's sites, in the structure's order.", "The formation energy is relative to ferromagnetic fcc Ni, graphite, O₂ molecules, N₂ molecules and H₂ molecules.", "Our list of phases has no other structure of this formula, so none was compared.", "Without a U, the gap in r²SCAN+rVV10 of a compound with moments on an open d shell can be several times too narrow.", "r²SCAN+rVV10 can choose the wrong magnetic order, or give one to a crystal that really has none."], "caution": "Some of these results are doubtful; see the notes after them.", "structure": {"cell": {"a": 7.37, "b": 8.361, "c": 8.564, "alpha": 73.66, "beta": 84.05, "gamma": 88.18}, "sites": [["Ni", "1a", 0, 0, 0], ["C", "2i", 0.014, 0.8676, 0.3616], ["C", "2i", 0.0636, 0.7627, 0.5078], ["C", "2i", 0.1676, 0.7005, 0.2231], ["C", "2i", 0.2123, 0.5942, 0.3716], ["C", "2i", 0.307, 0.438, 0.3763], ["C", "2i", 0.3274, 0.8611, 0.84], ["C", "2i", 0.4707, 0.1146, 0.2214], ["O", "2i", 0.0898, 0.1943, 0.0722], ["O", "2i", 0.2483, 0.7333, 0.8326], ["O", "2i", 0.2596, 0.9764, 0.8959], ["O", "2i", 0.317, 0.3864, 0.8456], ["N", "2i", 0.0678, 0.837, 0.2189], ["N", "2i", 0.1624, 0.6258, 0.5142], ["N", "2i", 0.332, 0.3756, 0.2488], ["N", "2i", 0.3666, 0.3331, 0.5123], ["N", "2i", 0.4068, 0.2301, 0.3132], ["N", "2i", 0.4308, 0.2019, 0.4702], ["H", "2i", -0.0229, 0.2512, 0.1001], ["H", "2i", 0.0728, 0.0248, 0.6425], ["H", "2i", 0.0192, 0.7869, 0.6238], ["H", "2i", 0.1685, 0.2742, -0.0155], ["H", "2i", 0.2108, 0.6729, 0.1088], ["H", "2i", 0.3217, 0.3711, 0.7367], ["H", "2i", 0.3031, 0.5058, 0.8304], ["H", "2i", 0.3905, 0.1344, 0.1178], ["H", "2i", 0.4503, -0.0112, 0.3017]], "relaxed_in": "r²SCAN+rVV10", "before_relaxation": {"source": "a measured one from the Crystallography Open Database", "space_group": "P-1", "cell": {"a": 7.309, "b": 8.674, "c": 9.132, "alpha": 72.3, "beta": 82.73, "gamma": 86.47}, "sites": [["Ni", "1a", 0, 0, 0], ["C", "2i", 0.0479, 0.8764, 0.3419], ["C", "2i", 0.0972, 0.7748, 0.4776], ["C", "2i", 0.1683, 0.6977, 0.2186], ["C", "2i", 0.2136, 0.5937, 0.3566], ["C", "2i", 0.3012, 0.4323, 0.3682], ["C", "2i", 0.3206, 0.8637, 0.8307], ["C", "2i", 0.4765, 0.1141, 0.2306], ["O", "2i", 0.1003, 0.1906, 0.0528], ["O", "2i", 0.2373, 0.7475, 0.819], ["O", "2i", 0.2556, 0.9701, 0.8907], ["O", "2i", 0.2926, 0.4052, 0.8173], ["N", "2i", 0.0826, 0.8396, 0.21], ["N", "2i", 0.1809, 0.6313, 0.4882], ["N", "2i", 0.3333, 0.3741, 0.2486], ["N", "2i", 0.3532, 0.3305, 0.5002], ["N", "2i", 0.4057, 0.2292, 0.3151], ["N", "2i", 0.4192, 0.1987, 0.4644], ["H", "2i", 0.0071, 0.1866, 0.1197], ["H", "2i", 0.0117, 0.0256, 0.6584], ["H", "2i", 0.0715, 0.8066, 0.5667], ["H", "2i", 0.1853, 0.2593, 0.031], ["H", "2i", 0.1983, 0.668, 0.1286], ["H", "2i", 0.268, 0.4505, 0.7252], ["H", "2i", 0.3928, 0.4436, 0.8275], ["H", "2i", 0.4054, 0.1277, 0.1445], ["H", "2i", 0.4595, 0.0046, 0.2989]]}}, "values": {"formation_energy_eV_per_atom": -0.32, "energy_above_hull_meV_per_atom": 232, "cohesive_energy_eV_per_atom": 4.76, "band_gap_eV": 2.12, "gap_is_direct": false, "least_direct_gap_eV": 2.14, "density_g_per_cm3": 1.78, "volume_Å3_per_atom": 9.5, "magnetic_order": "ferromagnetic", "kind_of_order_is_decided_in_this_method": false, "net_moment_μB_per_formula_unit": 2.0, "covalent_groups_of_non_metals_per_formula_unit": {"C7H5N6O2": 2, "H2O": 4}, "dimensions_of_bonding": 1, "is_polar": false, "nearest_neighbours_Å": {"O–H": 0.97, "C–H": 1.08, "C–O": 1.25, "N–N": 1.31, "C–N": 1.33, "Ni–O": 2.04}, "neighbours": {"Ni": "4 O (2 at 2.04 and 2 at 2.05 Å) and 2 N at 2.08 Å [NiO₄N₂ octahedron]", "C1, C2 and C3": "1 H at 1.08 Å, 1 N at 1.33 to 1.34 Å and 1 C at 1.39 to 1.40 Å (N–C–C 121 to 122°)", "C4": "1 N at 1.33 Å and 2 C at 1.40 and 1.45 Å", "C5": "2 N at 1.33 and 1.35 Å and 1 C at 1.45 Å", "C6": "2 O at 1.25 and 1.26 Å (127° apart) and 1 C at 1.53 Å", "C7": "2 H at 1.09 Å (110° apart), 1 N at 1.45 Å and 1 C at 1.53 Å (N–C–C 112°)", "O1": "2 H at 0.99 and 1.00 Å (110° apart) and 1 Ni at 2.04 Å", "O2": "1 C at 1.25 Å", "O3": "1 C at 1.26 Å and 1 Ni at 2.05 Å (C–O–Ni 129°)", "O4": "2 H at 0.97 Å (106° apart)", "N1": "2 C at 1.33 and 1.34 Å (117° apart) and 1 Ni at 2.08 Å", "N2": "2 C at 1.33 Å (116° apart)", "N3 and N4": "1 N at 1.31 to 1.32 Å and 1 C at 1.33 to 1.35 Å (N–N–C 102 to 106°)", "N5": "2 N at 1.32 and 1.33 Å and 1 C at 1.45 Å", "N6": "2 N at 1.31 and 1.33 Å (106° apart)", "H1 and H4": "1 O at 0.99 to 1.00 Å, facing 1 O at 1.63 to 1.71 Å (O–H···O 156 to 173°)", "H2, H3, H5, H8 and H9": "1 C at 1.08 to 1.09 Å", "H6": "1 O at 0.97 Å, facing 1 N at 2.03 Å (O–H···N 173°)", "H7": "1 O at 0.97 Å, facing 1 O at 1.94 Å (O–H···O 171°)"}, "lowest_mixture_of_other_formulas": [{"formula": "NH4CH2O2N", "space_group": "Ibam", "share_of_atoms": 0.519, "formation_energy_eV_per_atom": -0.731, "structure_is_from": "the Materials Project"}, {"formula": "C", "share_of_atoms": 0.17}, {"formula": "C3H6N6", "space_group": "P2_1/c", "share_of_atoms": 0.141, "formation_energy_eV_per_atom": -0.23}, {"formula": "NiCO3", "space_group": "R-3c", "share_of_atoms": 0.094, "formation_energy_eV_per_atom": -1.456, "structure_is_from": "the Materials Project"}, {"formula": "N2", "space_group": "P4_2/mnm", "share_of_atoms": 0.075, "formation_energy_eV_per_atom": -0.047, "structure_is_from": "the Materials Project"}], "energy_above_that_mixture_meV_per_atom": 232}, "measured": ["Measured at 291 K: a = 7.309 Å, b = 8.674 Å, c = 9.132 Å, α = 72.30°, β = 82.73° and γ = 86.47° (Yang et al., Journal of Solid State Chemistry, 2012; COD 1563046). The relaxed volume is 7.9% smaller. In the measured cell, the relaxed fractional coordinates put the farthest atom 0.83 Å from its measured place."], "notes_on_the_results": {"notes": ["DFT reaches this structure both by itself and after a learned potential has taken the relaxation's first steps. No distortion of lower symmetry was looked for, except any that an order of spins or orbitals brings, so the crystal may be unstable against one.", "Its volume ends 8% smaller and its cell's c ends 6% shorter than in the measured structure from which it began. The calculation leaves out thermal and zero-point expansion.", "The strongest bonds, judged by their lengths, form chains and separate H₂O groups, and the shortest contact between those is O–H at 1.63 Å. Between atoms other than H it is O–O at 2.63 Å.", "The magnetic order is undecided, since the lowest states are too close to rank with confidence. The spins lie 7.4 Å or more apart and hardly couple, so they would be paramagnetic at all but the lowest temperatures.", "The band gap is indirect, from the zone-boundary point k = (0.5, 0.5, 0.5) to the zone-boundary point k = (0, 0.5, 0.5). Both edges of the gap belong to the majority spin. The least direct gap within one spin lies at the zone-boundary point k = (0, 0.5, 0.5). Here k is in the reciprocal axes of the conventional cell."]}, "run_times": {"relaxation_and_ground_state": ["The learned potential PET-OMat, first guess at the structure, which DFT may not use (53 atoms): 32 s on 4 vCPUs (AMD EPYC).", "r²SCAN+rVV10 single point, 16 runs: from 11 s (53 atoms, 18 k-points, spin-polarised, light settings) to 21 s (53 atoms, 3×3×3 k-mesh, spin-polarised) on 16 vCPUs (AMD EPYC), summing to 4.0 min.", "r²SCAN+rVV10 relaxation, 6 runs (spin-polarised): from 12 s (53 atoms, 18 k-points, 2 steps) to 2.3 min (53 atoms, 24 k-points, 20 steps) on 16 vCPUs (AMD EPYC), summing to 7.3 min.", "r²SCAN+rVV10 single point with band energies, 2 runs (53 atoms, 90 k-points, spin-polarised): 66 s (bands at 61 k-points) and 78 s (bands at 108 k-points) on 16 vCPUs (AMD EPYC).", "Together these used 3.7 vCPU-hours."]}}